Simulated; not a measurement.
{"formula": "CuZn(SO4)2", "space_group": "P2_1/c", "property": "Bader charges", "method": {"name": "r²SCAN+U (U = 3 eV on Cu), with Bader's analysis of the density", "program": "our DFT code", "known_error": "In our tests on over 100 crystals, our DFT code's and VASP's mean charges of an element differed by 0.01 e in the median, and by about 0.3 e at most, in perchlorates, where our DFT code's match a calculation with all the electrons."}, "notes": ["A Bader charge is not an oxidation state: in a salt it's usually smaller, and in an alloy it also counts how the atoms share the space.", "Our own script averages the atoms' charges, and gives any maximum of the density on a bond between two like atoms of a non-metal or metalloid to those atoms.", "The remaining notes are on the crystal's structure and ground state.", "In our tests on ten oxides and oxychlorides of divalent Cu, the gap in r²SCAN with a U missed measured ones by 0.4 eV on average, and was from 1.0 too narrow to 0.4 too wide.", "r²SCAN+U can choose the wrong magnetic order, or give one to a crystal that really has none."], "structure": {"cell": {"a": 4.83, "b": 8.475, "c": 7.956, "beta": 122.32}, "sites": [["Cu", "2a", 0, 0, 0], ["Zn", "2d", 0.5, 0, 0.5], ["S", "4e", 0.1894, 0.1822, 0.7275], ["O", "4e", 0.1226, 0.6357, 0.9492], ["O", "4e", 0.1855, 0.1392, 0.2407], ["O", "4e", 0.2373, 0.1223, 0.915], ["O", "4e", 0.4684, 0.1319, 0.7144]], "relaxed_in": "r²SCAN+U (U = 3 eV on Cu)", "starting_structure": "a guess, made by putting other elements into another crystal's structure, and relaxing or resizing it with learned potentials"}, "values": {"mean_charges_e": {"Cu": 1.37, "Zn": 1.5, "S": 4.1, "O": -1.38}, "mean_basin_volumes_Å3": {"Cu": 10.0, "Zn": 8.7, "S": 3.4, "O": 13.9}}, "ground_state": {"method": "r²SCAN+U", "program": "our DFT code", "energy_above_hull_meV_per_atom": 0, "magnetic_order": "antiferromagnetic"}, "run_times": {"this_property": ["Our DFT code, r²SCAN+U single point with Bader charges (24 atoms, 144 k-points, spin-polarised): 64 s on 16 vCPUs (AMD EPYC)."]}}